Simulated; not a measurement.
{"formula": "La2CoRuAl6", "space_group": "Fm-3m", "property": "relaxed structure and formation energy", "method": {"name": "r²SCAN", "program": "dft", "known_error": "On magnetic metals in our tests, it missed measured formation enthalpies by 0.08 eV per atom and volumes by 2% on average. Its competing phases and elements may have used any of our builds. Put on one zero, their energies agreed within 0.13 meV per atom in nine of ten, but about one magnetic run in fifty ended in another state."}, "notes": ["A learned potential took the relaxation's first steps, and DFT finished it. No distortion of lower symmetry was looked for, except any that an order of spins or orbitals brings, so the crystal may be unstable against one.", "The hull is built from a list of measured and predicted phases of these elements, in the same method. Most of those were relaxed by a learned potential and then loosely by DFT, which in a few left the potential's cell as it was.", "In our tests the cohesive energies of 22 transition metals missed by 0.4 eV per atom on average, and a compound carries its elements' errors in proportion.", "The states at the Fermi level are averaged over about 0.1 eV.", "Our list of phases has no other structure of this formula, so none was compared.", "r²SCAN puts the magnetic metals Cr, Fe and Co too low in energy beside many of their compounds, so one that has been made can seem unstable, most of all where that element is among its competing phases. In our tests, the formation energies of CoSb, Co₂P, Zr₂Co, HfCo₂, FeGe, FeSi and Cr₃Si lay about 0.1 to 0.2 eV per atom above measured ones, but those of Pt's alloys with Cr or Fe (CrPt₃, FePt, FePt₃ and Fe₃Pt) lay about as far below."], "caution": "Some of these results are doubtful; see the notes after them.", "values": {"formation_energy_eV_per_atom": -0.477, "energy_above_hull_meV_per_atom": 117, "cohesive_energy_eV_per_atom": 4.52, "band_gap_eV": 0.0, "states_at_fermi_level_per_eV_per_atom": 0.57, "unenhanced_sommerfeld_coefficient_mJ_per_K2_per_mol_of_atoms": 1.35, "density_g_per_cm3": 5.01, "volume_Å3_per_atom": 19.89, "magnetic_order": "ferromagnetic", "kind_of_order_is_decided_in_this_method": false, "net_moment_μB_per_formula_unit": 0.35, "dimensions_of_bonding": 3, "is_polar": false, "nearest_neighbours_Å": {"Co–Al": 2.26, "Ru–Al": 2.38, "La–Al": 3.28}, "neighbours": {"La": "12 Al at 3.28 Å [cuboctahedron]", "Co": "6 Al at 2.26 Å [octahedron]", "Ru": "6 Al at 2.38 Å [octahedron]", "Al": "1 Co at 2.26 Å, 1 Ru at 2.38 Å (Co–Al–Ru 180°), 4 Al at 3.19 Å and 4 La at 3.28 Å"}, "lowest_mixture_of_other_formulas": [{"formula": "LaAl2", "space_group": "Fd-3m", "share_of_atoms": 0.3, "formation_energy_eV_per_atom": -0.541, "structure_is_from": "the Materials Project"}, {"formula": "RuAl2", "space_group": "Fddd", "share_of_atoms": 0.3, "formation_energy_eV_per_atom": -0.769, "structure_is_from": "the Materials Project"}, {"formula": "CoAl", "space_group": "Pm-3m", "share_of_atoms": 0.2, "formation_energy_eV_per_atom": -0.537, "structure_is_from": "the Materials Project"}, {"formula": "LaAl", "space_group": "Cmcm", "share_of_atoms": 0.2, "formation_energy_eV_per_atom": -0.466, "structure_is_from": "the Materials Project"}], "energy_above_that_mixture_meV_per_atom": 117}, "structure": {"cell": {"a": 9.267}, "sites": [["La", "8c", 0.25, 0.25, 0.25], ["Co", "4a", 0, 0, 0], ["Ru", "4b", 0.5, 0.5, 0.5], ["Al", "24e", 0.2436, 0, 0]], "relaxed_in": "r²SCAN", "before_relaxation": {"source": "a calculated one from the Alexandria database", "space_group": "Fm-3m", "cell": {"a": 9.308}, "sites": [["La", "8c", 0.25, 0.25, 0.25], ["Co", "4a", 0, 0, 0], ["Ru", "4b", 0.5, 0.5, 0.5], ["Al", "24e", 0.2437, 0, 0]]}}, "notes_on_the_results": {"notes": ["The formation energy is relative to double hcp La, ferromagnetic fcc Co (lower in r²SCAN than its usual form), hcp Ru and fcc Al.", "The magnetic order is undecided, since the lowest states are too close to rank with confidence. DFT often gives a metal weak moments that the real one lacks, so this one's may not be real."]}, "run_times": {"relaxation_and_ground_state": ["The learned potential PET-OMat, first guess at the structure, which DFT may not use (10 atoms): 9 s on 4 vCPUs (AMD EPYC).", "r²SCAN single point, 7 runs (10 atoms): from 5 s (6×6×6 k-mesh, light settings) to 12 s (8×8×8 k-mesh, spin-polarised) on 4 vCPUs (AMD EPYC), summing to 62 s.", "r²SCAN single point, 3 runs (20 atoms, spin-polarised): from 7 s (108 k-points, light settings) to 23 s (256 k-points) on 16 vCPUs, summing to 46 s.", "r²SCAN relaxation (10 atoms, 6×6×6 k-mesh, spin-polarised, 3 steps): 8 s on 16 vCPUs (AMD EPYC).", "r²SCAN single point with band energies (10 atoms, 8×8×8 k-mesh, bands at 45 k-points, spin-polarised): 7 s on 16 vCPUs (AMD EPYC).", "Together these used 21 vCPU-minutes."]}}